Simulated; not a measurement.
{"formula": "SrScIn2", "space_group": "P4/mmm", "property": "electric field gradients and quadrupole couplings", "method": {"name": "r²SCAN", "program": "dft", "known_error": "In our tests on 74 crystals, 83 quadrupole couplings of various elements lay typically 10% from the measured ones, and within 25% four times in five, though small ones can be far off."}, "notes": ["The gradients are for atoms at rest. Vzz is the tensor's principal value of largest size. A coupling is the size of eQVzz/h, for the isotope's tabulated quadrupole moment Q (Stone, IAEA, INDC(NDS)-0833, 2021).", "Spin–orbit coupling is left out, which can move the gradients at and beside In. In our tests it moved some heavy elements' by next to nothing, and Bi's in Bi₂Se₃ by over half."], "caution": "Some of these results are doubtful; see the notes after them.", "structure": {"cell": {"a": 3.766, "c": 7.702}, "sites": [["Sr", "1a", 0, 0, 0], ["Sc", "1b", 0, 0, 0.5], ["In", "2h", 0.5, 0.5, 0.2928]], "relaxed_in": "r²SCAN", "starting_structure": "a calculated one from the Alexandria database"}, "values": {"sites": {"Sr": {"Vzz_1e21_V_per_m2": -3.43, "asymmetry": 0.0, "isotope": "87Sr", "quadrupole_coupling_size_MHz": 25.3, "highest_NQR_line_MHz": 4.21}, "Sc": {"Vzz_1e21_V_per_m2": 2.21, "asymmetry": 0.0, "isotope": "45Sc", "quadrupole_coupling_size_MHz": 11.8, "highest_NQR_line_MHz": 2.52}, "In": {"Vzz_1e21_V_per_m2": -0.2, "asymmetry": 0.0, "Vzz_axis": "along c (towards a neighbouring In)", "isotope": "115In", "quadrupole_coupling_size_MHz": 3.68, "highest_NQR_line_MHz": 0.614}}}, "ground_state": {"method": "r²SCAN", "program": "dft", "energy_above_hull_meV_per_atom": 49, "magnetic_order": "none"}, "notes_on_the_results": {"notes": ["By Löwdin's projections, In's p orbital along the axis of Vzz holds 0.77 electrons, and the two across it 0.79 each on average. These counts move charge from anions to cations, so they compare only between sites with like neighbours, and to about 0.03 electron. In our tests an imbalance of under 0.2 electron followed the gradient poorly.", "At Sr and Sc, a coarser mesh of k-points may change the gradient by up to a quarter, or by 0.04 × 10²¹ V/m² where it is small."]}, "run_times": {"this_property": ["r²SCAN single point with electric field gradients (4 atoms, 8,820 k-points): 14 s on 16 vCPUs (AMD EPYC).", "r²SCAN single point with electric field gradients (4 atoms, 3,584 k-points): 26 s on 4 vCPUs (Intel Xeon).", "r²SCAN single point (4 atoms, 1,960 k-points): 26 s on 4 vCPUs (Intel Xeon).", "Together these used 7.2 vCPU-minutes."]}}